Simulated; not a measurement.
{"formula": "ZrCo3Si2", "space_group": "P6/mmm", "property": "relaxed structure and formation energy", "method": {"name": "r²SCAN", "program": "dft", "known_error": "On alloys and other crystals with few anions or none in our tests, it missed measured formation enthalpies by 0.05 eV per atom and volumes by 1.5% on average. Its competing phases and elements may have used any of our builds. Put on one zero, their energies agreed within 0.13 meV per atom in nine of ten, but about one magnetic run in fifty ended in another state."}, "notes": ["A learned potential took the relaxation's first steps, and DFT finished it. No distortion of lower symmetry was looked for, except any that an order of spins or orbitals brings, so the crystal may be unstable against one.", "The hull is built from a list of measured and predicted phases of these elements, in the same method. Most of those were relaxed by a learned potential and then loosely by DFT, which in a few left the potential's cell as it was.", "In our tests the cohesive energies of 22 transition metals missed by 0.4 eV per atom on average, and a compound carries its elements' errors in proportion.", "The states at the Fermi level are averaged over about 0.1 eV.", "The formation energy is relative to ω-Zr (lower in r²SCAN than its usual form), ferromagnetic fcc Co (lower in r²SCAN than its usual form) and diamond Si.", "r²SCAN puts the magnetic metals Cr, Fe and Co too low in energy beside many of their compounds, so one that has been made can seem unstable, most of all where that element is among its competing phases. In our tests, the formation energies of CoSb, Co₂P, Zr₂Co, HfCo₂, FeGe, FeSi and Cr₃Si lay about 0.1 to 0.2 eV per atom above measured ones, but those of Pt's alloys with Cr or Fe (CrPt₃, FePt, FePt₃ and Fe₃Pt) lay about as far below."], "structure": {"cell": {"a": 4.964, "c": 3.535}, "sites": [["Zr", "1a", 0, 0, 0], ["Co", "3g", 0.5, 0, 0.5], ["Si", "2c", "1/3", "2/3", 0]], "relaxed_in": "r²SCAN", "before_relaxation": {"source": "a calculated one from the Alexandria database", "space_group": "P6/mmm", "cell": {"a": 5.001, "c": 3.575}, "sites": [["Zr", "1a", 0, 0, 0], ["Co", "3g", 0.5, 0, 0.5], ["Si", "2c", "1/3", "2/3", 0]]}}, "values": {"formation_energy_eV_per_atom": -0.58, "energy_above_hull_meV_per_atom": 41, "cohesive_energy_eV_per_atom": 5.45, "band_gap_eV": 0.0, "states_at_fermi_level_per_eV_per_atom": 0.45, "unenhanced_sommerfeld_coefficient_mJ_per_K2_per_mol_of_atoms": 1.06, "density_g_per_cm3": 7.14, "volume_Å3_per_atom": 12.57, "magnetic_order": "none", "dimensions_of_bonding": 3, "is_polar": false, "nearest_neighbours_Å": {"Co–Si": 2.28, "Zr–Si": 2.87}, "neighbours": {"Zr": "6 Si at 2.87 Å, 12 Co at 3.05 Å and 2 Zr at 3.54 Å", "Co": "4 Si at 2.28 Å, 4 Co at 2.48 Å and 4 Zr at 3.05 Å [icosahedron]", "Si": "6 Co at 2.28 Å, 3 Zr at 2.87 Å and 3 Si at 2.87 Å"}, "lowest_mixture_of_other_formulas": [{"formula": "Zr6Co16Si7", "space_group": "Fm-3m", "share_of_atoms": 0.345, "formation_energy_eV_per_atom": -0.599, "structure_is_from": "the Materials Project"}, {"formula": "ZrCo6Si4", "space_group": "P-6m2", "share_of_atoms": 0.327, "formation_energy_eV_per_atom": -0.523, "structure_is_by_analogy": true}, {"formula": "ZrCo2Si2", "space_group": "I4/mmm", "share_of_atoms": 0.327, "formation_energy_eV_per_atom": -0.744, "structure_is_from": "the Materials Project"}], "energy_above_that_mixture_meV_per_atom": 41}, "notes_on_the_results": {"notes": ["Another structure of this formula, one from Alexandria in space group C2/m, lies 14 meV per atom below the crystal. That structure has a formation energy of −0.594 eV per atom and 12.8 Å³ per atom, and is listed with 18 atoms in its primitive cell. On its own mesh of k-points, that structure's gap is zero in r²SCAN.", "No lower state came from starting with parallel or opposed spins. The first, coarse run had moments, which died in the relaxation."]}, "run_times": {"relaxation_and_ground_state": ["The learned potential PET-OMat, first guess at the structure, which DFT may not use (6 atoms): 8 s on 4 vCPUs (AMD EPYC).", "r²SCAN single point, 11 runs: from 9 s (6 atoms, 175 k-points, spin-polarised) to 91 s (12 atoms, 240 k-points, spin-polarised, light settings) on 4 vCPUs (Intel Xeon), summing to 5.2 min.", "r²SCAN relaxation, 2 runs (6 atoms, 704 k-points, spin-polarised, 5 steps): 10 to 14 s each on 16 vCPUs (Intel Xeon).", "r²SCAN relaxation (6 atoms, 1,400 k-points, 4 steps): 18 s on 4 vCPUs (Intel Xeon).", "r²SCAN single point with band energies (6 atoms, 704 k-points, bands at 234 k-points): 12 s on 4 vCPUs (Intel Xeon).", "Together these used 30 vCPU-minutes."]}}